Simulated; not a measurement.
{"formula": "Hf3Co2In3", "space_group": "P-62m", "property": "plasma frequency and Fermi velocity", "method": {"name": "r²SCAN", "program": "The DFT code and BoltzTraP2 26.3.1", "known_error": "In our tests on 28 metals, its plasma frequencies missed the measured ones by 13% in the median and were mostly too high, most of all in the magnets Fe and FeSn, at 1.7 and 2.6 times the measured."}, "notes": ["BoltzTraP2 interpolated the bands from 165 irreducible k-points. The sums over the Fermi surface are at 300 K, without spin–orbit coupling. The plasma frequency is Drude's, unscreened. All electrons are taken to have one mean free path λ, which isn't calculated. Correlations that make electrons heavier are left out.", "These are the figures of the magnetic order that is given, and can change much with that order.", "The remaining notes are on the crystal's structure and ground state.", "r²SCAN puts the magnetic metals Cr, Fe and Co too low in energy beside many of their compounds, so one that has been made can seem unstable, most of all where that element is among its competing phases.", "r²SCAN can give a metal moments that are too large, or that the real one lacks, and can choose the wrong order."], "structure": {"cell": {"a": 7.269, "c": 3.244}, "sites": [["Hf", "3f", 0.4238, 0, 0], ["Co", "2d", "1/3", "2/3", 0.5], ["In", "3g", 0.765, 0, 0.5]], "relaxed_in": "r²SCAN", "starting_structure": "a calculated one from the Alexandria database"}, "values": {"plasma_frequency_eV": 3.23, "rms_fermi_velocity_1e5_m_per_s": 3.9, "resistivity_times_mean_free_path_1e-16_ohm_m2": 20.1, "lowest_plasma_frequency_eV": 2.68, "highest_plasma_frequency_eV": 4.12, "resistivity_times_mean_free_path_along_best_axis_1e-16_ohm_m2": 13.6, "resistivity_times_mean_free_path_along_worst_axis_1e-16_ohm_m2": 26.5}, "ground_state": {"method": "r²SCAN", "program": "dft", "energy_above_hull_meV_per_atom": 10, "magnetic_order": "antiferromagnetic"}, "notes_on_the_results": {"notes": ["The plasma frequency is 2.68 eV in the ab plane and 4.12 along c, with a root mean square of 3.23. On their own k-mesh, these sums have 0.49 states per eV and atom at the Fermi level.", "The resistivity times λ is 26.5 × 10⁻¹⁶ Ω m² in the ab plane and 13.6 along c, with a harmonic mean of 20.1."]}, "run_times": {"this_property": ["r²SCAN single point with band energies, 3 runs (8 atoms, 735 k-points, spin-polarised): from 25 s (bands at 72 k-points) to 51 s (bands at 320 k-points) on 16 vCPUs (AMD EPYC), summing to 1.8 min.", "BoltzTraP2, band interpolation and Boltzmann transport, 2 runs (8 atoms, 8 bands): 5 s (72 irreducible k-points) and 5 s (165 irreducible k-points) on 4 vCPUs (AMD EPYC).", "Together these used 29 vCPU-minutes."]}}